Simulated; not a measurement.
{"formula": "SrAgVO4", "space_group": "P2_1/m", "property": "elastic stiffness", "method": {"name": "r²SCAN, from the stresses under strains of about 1% with the atoms relaxed, at 0 K", "program": "dft", "known_error": "In our tests of r²SCAN on semiconductors and insulators without moments, the bulk modulus was typically 6% from the measured one (167 crystals), and the shear modulus 4%, mostly too high (57)."}, "notes": ["The constants are the independent ones, in Voigt's notation, with x along a and y in the plane of a and b.", "The remaining notes are on the crystal's structure and ground state.", "r²SCAN puts Cu's and Ag's filled d levels too high, so such a compound's gap is typically 0.8 to 1.5 eV too narrow, and can close."], "values": {"bulk_modulus_GPa": null, "shear_modulus_GPa": null, "young_modulus_GPa": null, "poisson_ratio": null, "elastically_stable": false, "elastic_constants_GPa": {"C11": 96.8, "C12": 30.2, "C13": 80.4, "C22": 56.5, "C23": 44.0, "C33": 163, "C44": -7.2, "C55": 26.9, "C66": 8.3, "C15": -20.7, "C25": -10.9, "C35": 12.4, "C46": -14.1}, "density_g_per_cm3": 4.91}, "structure": {"cell": {"a": 5.577, "b": 5.825, "c": 7.035, "beta": 113.17}, "sites": [["Ag", "2e", 0.0953, 0.25, 0.4869], ["Sr", "2e", 0.2945, 0.25, 0.0609], ["V", "2e", 0.7223, 0.25, 0.6839], ["O", "2e", 0.4956, 0.25, 0.7967], ["O", "2e", 0.6076, 0.25, 0.4219], ["O", "4f", 0.0729, 0.5194, 0.2211]], "relaxed_in": "r²SCAN", "starting_structure": "a calculated one from the Alexandria database"}, "ground_state": {"method": "r²SCAN", "program": "dft", "energy_above_hull_meV_per_atom": 66, "magnetic_order": "none"}, "notes_on_the_results": {"notes": ["The crystal is mechanically unstable, and has no moduli: a strain in the proportions ε₄ = 1, ε₆ = 0.6 lowers its energy."]}, "run_times": {"this_property": ["r²SCAN relaxation in a fixed cell for the elastic constants, 9 runs (14 atoms, 96 k-points): from 10 s (5 steps) to 26 s (6 steps) on 16 vCPUs (AMD EPYC), summing to 2.4 min."]}}